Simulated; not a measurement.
{"formula": "KLiUBr6", "space_group": "P-31c", "property": "band gap", "method": {"name": "HSE06, without phonons or spin–orbit coupling", "program": "dft", "known_error": "We have no test on such magnets, and in our tests on four magnetic dioxides of actinides HSE06 missed the measured gap by 0.3 eV on average."}, "notes": ["HSE06's band edges were sought on its k-mesh, at points where the ground state's bands lie at or near their edges, and where its own levels pointed to a narrower gap. So a place that symmetry doesn't fix is usually taken from those bands, and is only rough.", "Spin–orbit coupling, which is left out, splits a partly filled f shell, and may change this gap markedly.", "Coordinates of k are in the reciprocal axes of the conventional cell.", "The remaining notes are on the crystal's structure and ground state.", "The ground state's moments on uranium are the spins alone, without the orbital moments that spin–orbit coupling brings. The real moments on uranium, and their order, may be quite different, or they may vanish.", "r²SCAN+U can choose the wrong magnetic order, or give one to a crystal that really has none."], "caution": "Some of these results are doubtful; see the notes after them.", "values": {"band_gap_eV": 3.14, "gap_type": "direct", "valence_top_at": "near k = (0.67, −0.33, 0.33)", "conduction_bottom_at": "near k = (0.67, −0.33, 0.33)", "least_direct_gap_eV": 3.14, "band_gap_with_spin_orbit_eV": null, "sizes_of_the_largest_moments_within_atomic_spheres_μB": {"U": 1.94}}, "structure": {"cell": {"a": 7.138, "c": 14.47}, "sites": [["K", "2b", 0, 0, 0], ["Li", "2c", "1/3", "2/3", 0.25], ["U", "2d", "2/3", "1/3", 0.25], ["Br", "12i", -0.0019, 0.3646, 0.6386]], "relaxed_in": "r²SCAN+U (U = 1 eV on uranium)", "starting_structure": "a calculated one from the Alexandria database"}, "ground_state": {"method": "r²SCAN+U", "program": "dft", "energy_above_hull_meV_per_atom": 10, "band_gap_eV": 1.79, "band_gap_with_spin_orbit_eV": 1.43, "magnetic_order": "ferromagnetic", "kind_of_order_is_decided_in_this_method": false}, "notes_on_the_results": {"notes": ["Both edges belong to the majority spin.", "The conduction bands are as low at M, to within 0.01 eV.", "HSE06's state is the lower of two that were found with the d or f orbitals filled differently, by 87 meV per atom.", "HSE06 with spin–orbit coupling isn't set up here for magnets. The change that the coupling makes in r²SCAN+U would leave a gap of 2.78 eV, but what it does to this partly filled shell there needn't hold in HSE06.", "The remaining notes are on the crystal's structure and ground state.", "The magnetic order is undecided, since the lowest states are too close to rank with confidence. The spins lie 7.1 Å or more apart and hardly couple, so they would be paramagnetic at all but the lowest temperatures."]}, "run_times": {"this_property": ["HSE06 single point with band energies (18 atoms, 12 k-points, bands at 3 k-points, spin-polarised): 3.9 min on 16 vCPUs (AMD EPYC).", "HSE06 single point with band energies (18 atoms, 12 k-points, bands at 3 k-points, spin-polarised): 3.2 min on 32 vCPUs (Intel Xeon).", "PBEsol+U single point, 2 runs (18 atoms, 4 k-points, spin-polarised): 12 to 15 s each on 4 vCPUs (Intel Xeon).", "PBEsol+U search for the lowest filling of the orbitals (18 atoms, 4 k-points, spin-polarised, light settings): 48 s on 4 vCPUs (Intel Xeon).", "Together these used 2.8 vCPU-hours."]}}